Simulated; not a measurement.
{"formula": "CrSb3(PO4)6", "space_group": "R3", "property": "effective masses", "method": {"name": "r²SCAN+U without spin–orbit coupling or phonons, as the bare bands' conductivity masses, averaged over each edge's carriers at 300 K", "program": "The DFT code and BoltzTraP2 26.3.1"}, "notes": ["A carrier's mass is the harmonic mean over directions.", "The distance to the next band is the least at one k-point, among the states within 0.1 eV of the edge.", "A density-of-states mass is that of one band with both spins which would hold as many carriers.", "The moments are held in their order, which a real crystal may have lost at 300 K. Another order, even of nearly the same energy, can halve or double a heavy mass.", "Values are capped at 50 mₑ. A heavier mass is only rough, and the interpolation's noise can make it far too light.", "These masses can depend strongly on the U, and with the same U two codes differed by a quarter in one of our tests. Real carriers in such a crystal may hop as small polarons, which are left out.", "Coordinates of k are in the reciprocal axes of the conventional cell.", "The remaining notes are on the crystal's structure and ground state.", "In our tests on oxides, the gap in r²SCAN with a U missed measured ones by 0.5 eV on average, and was about as often too wide as too narrow.", "r²SCAN+U can choose the wrong magnetic order, or give one to a crystal that really has none."], "caution": "Some of these results are doubtful; see the notes after them.", "values": {"electron_mass_mₑ": 0.77, "electron_masses_by_direction_mₑ": {"in the ab plane": 0.78, "along c": 0.74}, "electron_density_of_states_mass_mₑ": 0.7, "effective_density_of_conduction_states_at_300_K_per_cm3": 1.5e+19, "conduction_bottom_at": "Γ", "distance_to_the_next_conduction_band_of_its_spin_eV": 0.77, "distance_to_the_conduction_bottom_of_the_other_spin_eV": 0.0, "hole_mass_mₑ": "over 50", "hole_masses_by_direction_mₑ": {"in the ab plane": 37, "along c": "over 50"}, "hole_density_of_states_mass_mₑ": 15, "effective_density_of_valence_states_at_300_K_per_cm3": 1.4e+21, "valence_top_at": "near k = (0.73, −0.36, 0.02)", "distance_to_the_next_valence_band_of_its_spin_eV": 0.06, "distance_to_the_valence_top_of_the_other_spin_eV": 1.04}, "structure": {"cell": {"a": 8.295, "c": 22.232}, "sites": [["Cr", "3a", 0, 0, 0.0054], ["Sb", "3a", 0, 0, 0.2145], ["Sb", "3a", 0, 0, 0.5], ["Sb", "3a", 0, 0, 0.7086], ["P", "9b", 0.0033, 0.2853, 0.1051], ["P", "9b", 0.0016, 0.7127, 0.6085], ["O", "9b", 0.0819, 0.22, 0.7594], ["O", "9b", -0.001, 0.8029, 0.5479], ["O", "9b", 0.0819, 0.2197, 0.0568], ["O", "9b", -0.0271, 0.8034, 0.2687], ["O", "9b", 0.1434, 0.4611, 0.8332], ["O", "9b", 0.1978, 0.7527, 0.3244], ["O", "9b", 0.1938, 0.7527, 0.6223], ["O", "9b", 0.1314, 0.4969, 0.114]], "relaxed_in": "r²SCAN+U (U = 1 eV on Cr)", "starting_structure": "a calculated one from the Materials Project"}, "ground_state": {"method": "r²SCAN+U", "program": "dft", "energy_above_hull_meV_per_atom": 0, "magnetic_order": "ferromagnetic", "kind_of_order_is_decided_in_this_method": false}, "notes_on_the_results": {"notes": ["Holes, whose edge lies at a point near k = (0.73, −0.36, 0.02): 36.7 mₑ in the ab plane and 5500 along c, with a harmonic mean of 55. Their density-of-states mass, that of one band with both spins which would hold as many carriers as all their valleys do, is 14.7 mₑ. At the edge's own wavevector, the next band of its spin lies 0.14 eV lower. Among the states within 0.1 eV of the edge, that vertical distance falls to about 0.06 eV. The other spin's edge lies about 1.04 eV lower.", "The remaining notes are on the crystal's structure and ground state.", "The crystal's relaxation moved far from the starting structure.", "The magnetic order is undecided, since the lowest states are too close to rank with confidence. The spins lie 8.3 Å or more apart and hardly couple, so they would be paramagnetic at all but the lowest temperatures."], "on_the_method": {"known_error": "We have no test on magnets or on bands as narrow as its holes', whose masses depend strongly on the functional and the U, and whose real carriers often hop as small polarons."}}, "run_times": {"this_property": ["r²SCAN+U single point with band energies, 6 runs (34 atoms, 128 k-points, spin-polarised): from 31 s (bands at 1 k-point) to 5.3 min (bands at 320 k-points) on 16 vCPUs (AMD EPYC), summing to 12 min.", "BoltzTraP2, band interpolation and Boltzmann transport (34 atoms, 5 bands, 151 irreducible k-points): 3 s on 4 vCPUs (AMD EPYC).", "Together these used 3.3 vCPU-hours."]}}